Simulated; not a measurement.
{"formula": "FeSe", "space_group": "P4/nmm", "property": "sound speeds, the Debye temperature, and rough estimates of the thermal conductivity", "method": {"name": "Christoffel's equation for sound, starting from the crystal as relaxed in PBE+D3", "program": "dft", "run_in": "PBE+D3", "by_quantity": ["Debye temperature, longitudinal speed of sound, transverse speed of sound: PBE+D3, from the elastic constants"], "in_general": "The elastic constants, from strained cells in the ground state's own method, give the speeds and the Debye temperature. Cahill's model gives the conductivity of a glass, and Slack's formula a rough one for the crystal, with no scattering calculated and the anharmonicity guessed from Poisson's ratio. In our test on 51 measured crystals, with r²SCAN's elastic constants, Slack's was typically off by a factor of 2.6, either way. The ground state's own program gives the stresses. Our own scripts fit the elastic constants to them, and apply the published formulas.", "caveats": ["The ground state's runs didn't search the filling of the open d or f shell, so a state of lower energy, perhaps with a gap, may have been missed."]}, "values": {"longitudinal_sound_speed_of_a_polycrystal_in_km/s": 3.42, "shear_sound_speed_of_a_polycrystal_in_km/s": 2.07, "Debye_mean_of_the_sound_speeds_in_km/s": 2.15, "highest_sound_speed_in_any_direction_in_km/s": 4.62, "lowest_sound_speed_in_any_direction_in_km/s": 1.58, "acoustic_impedance_of_a_polycrystal_in_MRayl": 20.9, "Debye_temperature_from_the_elastic_constants_in_K": 242, "least_lattice_thermal_conductivity_at_300_K_by_Cahill's_model_in_W/(m_K)": 0.58, "lattice_thermal_conductivity_at_300_K_by_Slack's_formula_in_W/(m_K)": null}, "structure": {"origin_choice": 2, "cell": {"a": 3.655, "c": 5.491}, "sites": [["Fe", "2a", 0.75, 0.25, 0], ["Se", "2c", 0.25, 0.25, 0.2677]], "relaxed_in": "PBE+D3", "starting_structure": "a measured one from the Crystallography Open Database"}, "notes_on_the_results": {"notes": ["Sound, from the elastic constants by the DFT code's PBE+D3: in a polycrystal 3.42 km/s lengthwise and 2.07 in shear, from a bulk modulus of 36.5 GPa, a shear modulus of 26.1 GPa and a density of 6.10 g/cm³. Its acoustic impedance is 20.9 MRayl.", "The three waves' speeds in km/s are 4.06, 3.21 and 1.58 along a; 2.53, 1.58 and 1.58 along c. Over all directions they range from 1.58 to 4.62.", "Debye temperature: 242 K, from a mean speed of 2.15 km/s, which is over the single crystal's directions and weights the slowest waves most.", "Cahill's model gives 0.58 W/(m K) at 300 K for the conductivity that its lattice would have as a glass, which is roughly the least that it could have.", "In PBE+D3 it is a metal, whose electrons carry and scatter heat, so Slack's estimate is left out."]}, "run_times": {"this_calculation": ["PBE+D3 relaxation in a fixed cell for the elastic constants, 7 runs (16 atoms, 726 k-points, spin-polarised): from 3.8 min (3 steps) to 19 min (6 steps) on 16 vCPUs, summing to 60 min."]}}